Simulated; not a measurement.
{"formula": "Sr10(PO4)6S", "space_group": "P-3", "property": "relaxed structure and formation energy", "method": {"name": "r²SCAN", "program": "dft", "known_error": "On oxides and halides in our tests, it missed measured formation enthalpies by 0.07 eV per atom and volumes by 1% on average. Its competing phases and elements may have used one too. Put on one zero, their energies agreed within 0.13 meV per atom in nine of ten, but about one magnetic run in fifty ended in another state."}, "notes": ["A learned potential took the relaxation's first steps, and DFT finished it. No distortion of lower symmetry was looked for, except any that an order of spins or orbitals brings, so the crystal may be unstable against one.", "The hull is built from a list of measured and predicted phases of these elements, in the same method. Most of those were relaxed by a learned potential and then loosely by DFT, which in a few left the potential's cell as it was.", "A label such as Sr1 counts that element's sites, in the structure's order.", "Our list of phases has no other structure of this formula, so none was compared.", "The gap in r²SCAN is typically 20 to 30% too narrow, by our tests."], "values": {"formation_energy_eV_per_atom": -3.132, "energy_above_hull_meV_per_atom": 0, "cohesive_energy_eV_per_atom": 5.8, "band_gap_eV": 3.89, "gap_is_direct": true, "least_direct_gap_eV": 3.89, "density_g_per_cm3": 4.07, "volume_Å3_per_atom": 14.71, "magnetic_order": "none", "dimensions_of_bonding": 3, "is_polar": false, "nearest_neighbours_Å": {"P–O": 1.54, "Sr–O": 2.49, "Sr–S": 3.03}, "neighbours": {"Sr1": "9 O (3 at 2.60, 3 at 2.61 and 3 at 2.73 Å)", "Sr2": "9 O (3 at 2.50, 3 at 2.51 and 3 at 3.25 Å)", "Sr3": "7 O (6 at 2.49 to 2.80 and 1 at 3.22 Å) and 1 S at 3.03 Å [1 more O at 3.57 Å]", "P": "4 O (3 at 1.54 and 1 at 1.55 Å)", "O1": "1 P at 1.54 Å and 4 Sr (2 at 2.58 to 2.60 and 2 at 3.22 to 3.25 Å)", "O2, O3 and O4": "1 P at 1.54 to 1.55 Å and 3 Sr at 2.49 to 2.80 Å", "S": "6 Sr at 3.03 Å"}, "shortest_distances_of_other_pairs_Å": {"Sr–P": 3.28, "Sr–Sr": 3.59}, "lowest_mixture_of_other_formulas": [{"formula": "Sr3(PO4)2", "space_group": "R-3m", "share_of_atoms": 0.951, "formation_energy_eV_per_atom": -3.162, "structure_is_from": "the Materials Project"}, {"formula": "SrS", "space_group": "Fm-3m", "share_of_atoms": 0.049, "formation_energy_eV_per_atom": -2.464, "structure_is_from": "the Materials Project"}], "energy_above_that_mixture_meV_per_atom": -4}, "measured": ["Measured at an unlisted temperature: a = 9.808 Å and c = 7.209 Å (Zeitschrift für Kristallographie 215, 226, 2000; COD 9015661). The relaxed volume is 0.4% larger. In the measured cell, the relaxed fractional coordinates put every atom within 0.06 Å of its measured place.", "Measured: volume 14.65 Å³/atom (diffraction)."], "structure": {"cell": {"a": 9.825, "c": 7.216}, "sites": [["Sr", "2d", "1/3", "2/3", 0.0192], ["Sr", "2d", "1/3", "2/3", 0.5212], ["Sr", "6g", 0.0133, 0.2584, 0.7583], ["P", "6g", 0.0299, 0.3993, 0.2527], ["O", "6g", 0.0661, 0.312, 0.4056], ["O", "6g", 0.0999, 0.3813, 0.0694], ["O", "6g", 0.1135, 0.5778, 0.2936], ["O", "6g", 0.1495, 0.6697, 0.7613], ["S", "1a", 0, 0, 0]], "relaxed_in": "r²SCAN", "before_relaxation": {"source": "a measured one from the Crystallography Open Database", "space_group": "P-3", "cell": {"a": 9.808, "c": 7.209}, "sites": [["Sr", "2d", "1/3", "2/3", 0.0162], ["Sr", "2d", "1/3", "2/3", 0.5215], ["Sr", "6g", 0.013, 0.2586, 0.7579], ["P", "6g", 0.0285, 0.3982, 0.2525], ["O", "6g", 0.0646, 0.3077, 0.4094], ["O", "6g", 0.0945, 0.3765, 0.0691], ["O", "6g", 0.1186, 0.5809, 0.2889], ["O", "6g", 0.151, 0.6687, 0.7662], ["S", "1a", 0, 0, 0]]}}, "notes_on_the_results": {"notes": ["Through its 9 O, Sr1 shares faces with 2 Sr, edges with 6 Sr and 3 P, and corners with 3 P. Through its 9 O, Sr2 shares faces with 2 Sr, edges with 6 Sr and 3 P, and corners with 3 Sr and 3 P. Through its 7 O and 1 S, Sr3 shares edges with 10 Sr and 2 P, and corners with 2 Sr and 3 P. Through its 4 O, P shares edges with 4 Sr, and corners with 5 Sr.", "The formation energy is relative to fcc Sr (ferromagnetic in r²SCAN, unlike the real metal; the moments lower that metal by about 8 meV per Sr atom), black P (measured enthalpies usually start from red P or else from white P, which lies higher), O₂ molecules and orthorhombic S₈.", "The relaxed crystal is itself among the listed phases, one from the Materials Project, and the Materials Project or the COD lists a sample in its space group.", "No moments survive from a start with parallel spins.", "The band gap is direct, at Γ."]}, "run_times": {"relaxation_and_ground_state": ["The learned potential PET-MAD, first guess at the structure, which DFT may not use (41 atoms): 12 s on 4 vCPUs (AMD EPYC).", "r²SCAN single point, 2 runs (41 atoms): 10 s (18 k-points, spin-polarised) and 16 s (80 k-points) on 16 vCPUs (AMD EPYC).", "r²SCAN relaxation (41 atoms, 18 k-points, 4 steps): 12 s on 16 vCPUs (AMD EPYC).", "r²SCAN single point with band energies, 2 runs (41 atoms, 18 k-points): 10 s (bands at 7 k-points) and 15 s (bands at 20 k-points) on 16 vCPUs (AMD EPYC).", "Together these used 18 vCPU-minutes."]}}